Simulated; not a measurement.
{"formula": "C4H16N2O8S2Zn", "space_group": "C2/m", "property": "Bader charges", "method": {"name": "r²SCAN+rVV10, with Bader's analysis of the density", "program": "our DFT code", "known_error": "In our tests on over 100 crystals, our DFT code's and VASP's mean charges of an element differed by 0.01 e in the median, and by about 0.3 e at most, in perchlorates, where our DFT code's match a calculation with all the electrons."}, "notes": ["Sites are numbered by element in the order of the structure's list, and are given only where an element's atoms differ by 0.05 e or more.", "A Bader charge is not an oxidation state: in a salt it's usually smaller, and in an alloy it also counts how the atoms share the space.", "Our own script averages the atoms' charges, and gives any maximum of the density on a bond between two like atoms of a non-metal or metalloid to those atoms.", "The remaining notes are on the crystal's structure and ground state.", "The gap in r²SCAN+rVV10 is typically 20 to 30% too narrow, by our tests."], "values": {"mean_charges_e": {"N": -1.12, "H": 0.18, "Zn": 1.42, "C": 0.28, "O": -1.41, "S": 4.05}, "charges_of_unlike_sites_e": {"H1": 0.5, "H2": 0.51, "H3": 0.51, "H4": 0.5, "H5": 0.06, "H6": 0.08, "H7": 0.09, "H8": 0.07, "H9": 0.07, "H10": 0.08}, "mean_basin_volumes_Å3": {"N": 10.5, "H": 5.4, "Zn": 10.2, "C": 9.2, "O": 16.5, "S": 3.6}}, "structure": {"cell": {"a": 17.098, "b": 9.171, "c": 8.833, "beta": 119.75}, "sites": [["N", "4i", 0.1521, 0, 0.4296], ["N", "4i", 0.3242, 0, 0.0903], ["H", "4i", 0.1037, 0, 0.3005], ["H", "4i", 0.2141, 0, 0.437], ["H", "4i", 0.26, 0, -0.0183], ["H", "4i", 0.3714, 0, 0.0509], ["H", "8j", 0.0847, 0.1351, 0.52], ["H", "8j", 0.0995, 0.3692, 0.6905], ["H", "8j", 0.1494, 0.2283, 0.4418], ["H", "8j", 0.1692, 0.2714, 0.885], ["H", "8j", 0.2044, 0.1362, 0.6472], ["H", "8j", 0.2189, 0.3649, 0.7752], ["Zn", "4g", 0, 0.2562, 0], ["C", "8j", 0.1471, 0.1352, 0.5156], ["C", "8j", 0.1653, 0.3661, 0.8076], ["O", "4i", 0.1357, 0, 0.1051], ["O", "4i", 0.1439, 0, 0.8377], ["O", "4i", 0.3343, 0, 0.5733], ["O", "4i", 0.4947, 0, 0.783], ["O", "8j", 0.0245, 0.1315, 0.8481], ["O", "8j", 0.1091, 0.3677, 0.1544], ["S", "4i", 0.0852, 0, 0.9147], ["S", "4i", 0.4035, 0, 0.757]], "relaxed_in": "r²SCAN+rVV10", "starting_structure": "a measured one from the Crystallography Open Database"}, "ground_state": {"method": "r²SCAN+rVV10", "program": "our DFT code", "energy_above_hull_meV_per_atom": 139, "magnetic_order": "none"}, "notes_on_the_results": {"notes": ["The basins leave out 2% of the cell, where the density is under 0.001 electrons per bohr³.", "The remaining notes are on the crystal's structure and ground state.", "Its volume ends 6% smaller than in the measured structure from which it began. The calculation leaves out thermal and zero-point expansion."]}, "run_times": {"this_property": ["Our DFT code, r²SCAN+rVV10 single point with Bader charges (66 atoms, 72 k-points): 34 s on 16 vCPUs (AMD EPYC)."]}}